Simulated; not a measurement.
{"formula": "BiS2", "space_group": "C2/m", "property": "one free layer's structure and bands, and the energy to peel it off the crystal", "method": {"name": "r²SCAN+rVV10, with HSE06 for the gap that is marked so", "program": "dft", "known_error": "In our tests its exfoliation energies lay within the wide scatter of measurements for three crystals and 35% under the one measurement for a fourth, the gaps of 11 monolayers were on average a fifth narrower than tunnelling spectra give on a substrate (which itself narrows them), and the ionisation energies of three dichalcogenides were within 0.15 eV of the usual values on a substrate, so that with the narrow gaps their affinities came out 0.4 to 0.6 eV too large, while wide-gap BN's ionisation energy was 1.5 eV too small. Those tests were all without HSE06."}, "notes": ["Energies are for each Å² that the layer has in the crystal.", "Here k is in the reciprocal vectors of the layer's cell.", "The layer's other figures leave out spin–orbit coupling.", "The shortest contact between the crystal's layers is S–S.", "The layer was relaxed with about 14 Å of vacuum between its images, keeping its symmetry, and wasn't tested for distortions or unstable vibrations. Its cell is converged to about 0.3% by its stress, with any steps made between relaxations in fixed cells.", "The space group and the ground state are the bulk crystal's, as are the sizes of the errors in the later notes, though their warnings about the method hold for the layer too.", "The remaining notes are on the crystal's structure and ground state.", "Without spin–orbit coupling, the gap in r²SCAN+rVV10 of a compound of Pb, Bi or Po can be far wider than the real one, as it is in PbTe and Bi₂Te₃.", "With spin–orbit coupling a gap in r²SCAN+rVV10 is usually too narrow, so it needn't be nearer the real one than the gap without."], "caution": "Some of these results are doubtful; see the notes after them.", "values": {"exfoliation_energy_meV_per_Å2": 28.4, "exfoliation_energy_meV_per_atom": 150, "exfoliation_energy_without_relaxing_the_layer_meV_per_Å2": 44.5, "layer_band_gap_eV": 1.78, "layer_gap_is_direct": false, "layer_least_direct_gap_eV": 2.01, "layer_valence_top_at": "a point near k = (0.19, 0.41)", "layer_conduction_bottom_at": "k = (0, 0.5)", "layer_band_gap_hse06_eV": 2.2, "layer_band_gap_with_spin_orbit_eV": 1.38, "layer_ionisation_energy_eV": 5.9, "layer_electron_affinity_eV": 4.12, "layer_magnetic_order": "none", "layer_thickness_between_outermost_nuclei_Å": 3.09, "layer_strain_when_freed_percent": {"least": -5.8, "greatest": 0.8}, "layer_spacing_in_the_crystal_Å": 4.53, "shortest_contact_between_layers_Å": 3.28}, "structure": {"free_layer": {"layer_group_in_its_standard_setting": "c2/m11", "cell": {"a": 4.052, "b": 7.726, "gamma": 105.2}, "columns": ["element", "x", "y", "height_Å"], "atoms": [["Bi", 0.3558, 0.7115, -0.494], ["Bi", 0.6442, 0.2885, 0.494], ["S", 0.7472, 0.4943, -1.544], ["S", 0.0434, 0.0868, -0.829], ["S", 0.9566, 0.9133, 0.829], ["S", 0.2528, 0.5057, 1.544]], "relaxed_in": "r²SCAN+rVV10"}, "bulk_crystal": {"cell": {"a": 15.835, "b": 4.021, "c": 11.404, "beta": 127.47}, "sites": [["Bi", "4i", 0.1053, 0, 0.3844], ["Bi", "4i", 0.203, 0, 0.1047], ["S", "4i", 0.1565, 0, 0.841], ["S", "4i", 0.2866, 0, 0.6509], ["S", "4i", 0.4229, 0, 0.4653], ["S", "4i", 0.4642, 0, 0.052]], "relaxed_in": "r²SCAN+rVV10", "starting_structure": "a calculated one from the Materials Project"}}, "ground_state": {"method": "r²SCAN+rVV10", "program": "dft", "energy_above_hull_meV_per_atom": 11, "magnetic_order": "none"}, "notes_on_the_results": {"notes": ["The layer changes its shape when it's freed, with atoms moving by up to 0.6 Å.", "Where the edges lie is less sure than the gap, since other valleys may come close.", "In HSE06, by the DFT code, at the same positions and without spin–orbit coupling, the layer's gap is 2.20 eV, indirect by 0.29 eV. The crystal's gap in HSE06 is 1.69 eV.", "In the DFT code's r²SCAN+rVV10, the layer's gap is 1.38 eV with spin–orbit coupling and 1.78 eV without."]}, "run_times": {"this_property": ["r²SCAN+rVV10 single point, 12 runs: from 12 s to 40 s (both of those: 12 atoms, 54 k-points) on 4 vCPUs, summing to 5.5 min.", "r²SCAN+rVV10 single point, 2 runs (12 atoms, 54 k-points): 7 to 17 s each on 16 vCPUs (AMD EPYC).", "r²SCAN+rVV10 relaxation in a fixed cell, 2 runs (6 atoms, 18 k-points, cell with vacuum, 8 steps): 67 s to 1.9 min each on 4 vCPUs (AMD EPYC).", "r²SCAN+rVV10 relaxation in a fixed cell, 12 runs (6 atoms, 18 k-points, cell with vacuum): from 19 s (5 steps) to 74 s (8 steps) on 16 vCPUs, summing to 8.9 min.", "r²SCAN+rVV10 single point with band energies, 2 runs (6 atoms, 18 k-points, bands at 51 k-points, cell with vacuum): 8 to 24 s each on 16 vCPUs.", "r²SCAN+rVV10 single point with band energies, 2 runs (6 atoms, 18 k-points, bands at 23 k-points, cell with vacuum): 25 to 38 s each on 4 vCPUs (Intel Xeon).", "HSE06 single point with band energies, 2 runs: 2.5 min (6 atoms, 20 k-points, bands at 3 k-points) and 3.5 min (12 atoms, 81 k-points, bands at 7 k-points) on 16 vCPUs.", "r²SCAN+rVV10+SOC single point with band energies, 2 runs (6 atoms, 15 k-points, cell with vacuum): 16 s (bands at 11 k-points) and 43 s (with a search for the band edges) on 16 vCPUs (AMD EPYC).", "Together these used 5.2 vCPU-hours."]}}